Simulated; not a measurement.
{"formula": "CrSnSbO6", "space_group": "P4_2nm", "property": "effective masses", "method": {"name": "r²SCAN+U without spin–orbit coupling or phonons, as the bare bands' conductivity masses, averaged over each edge's carriers at 300 K", "program": "The DFT code and BoltzTraP2 26.3.1"}, "notes": ["A carrier's mass is the harmonic mean over directions.", "The distance to the next band is the least at one k-point, among the states within 0.1 eV of the edge.", "The masses are averaged over magnetic domains.", "The moments are held in their order, which a real crystal may have lost at 300 K. Another order, even of nearly the same energy, can halve or double a heavy mass.", "These masses can depend strongly on the U, and with the same U two codes differed by a quarter in one of our tests. Real carriers in such a crystal may hop as small polarons, which are left out.", "The remaining notes are on the crystal's structure and ground state.", "In our tests on oxides, the gap in r²SCAN with a U missed measured ones by 0.5 eV on average, and was about as often too wide as too narrow.", "r²SCAN+U can choose the wrong magnetic order, or give one to a crystal that really has none."], "caution": "Some of these results are doubtful; see the notes after them.", "structure": {"cell": {"a": 4.654, "c": 9.33}, "sites": [["Cr", "2a", 0, 0, 0], ["Sn", "2a", 0, 0, 0.3325], ["Sb", "2a", 0, 0, 0.666], ["O", "4c", 0.1884, 0.1884, 0.8322], ["O", "4c", 0.197, 0.197, 0.5044], ["O", "4c", 0.1973, 0.1973, 0.1627]], "relaxed_in": "r²SCAN+U (U = 1 eV on Cr)", "starting_structure": "a calculated one from the Materials Project"}, "values": {"electron_mass_mₑ": 0.36, "electron_masses_by_direction_mₑ": {"in the ab plane": 0.36, "along c": 0.34}, "electron_density_of_states_mass_mₑ": 0.35, "effective_density_of_conduction_states_at_300_K_per_cm3": 5.1e+18, "distance_to_the_next_conduction_band_of_its_spin_eV": 0.96, "hole_mass_mₑ": 15, "hole_masses_by_direction_mₑ": {"in the ab plane": 12, "along c": 36}, "hole_density_of_states_mass_mₑ": 13, "effective_density_of_valence_states_at_300_K_per_cm3": 1.1e+21, "distance_to_the_next_valence_band_of_its_spin_eV": 0.0}, "ground_state": {"method": "r²SCAN+U", "program": "dft", "energy_above_hull_meV_per_atom": 0, "magnetic_order": "antiferromagnetic"}, "notes_on_the_results": {"notes": ["The magnetic cell is twice as large as the crystal's primitive cell. That folds the bands, so the next band can be the same one, brought from another wavevector."], "on_the_method": {"known_error": "We have no test on magnets or on bands as narrow as its holes', whose masses depend strongly on the functional and the U, and whose real carriers often hop as small polarons."}}, "run_times": {"this_property": ["r²SCAN+U single point with band energies, 6 runs (36 atoms, 96 k-points, spin-polarised): from 80 s (bands at 42 k-points) to 5.2 min (bands at 320 k-points) on 16 vCPUs (AMD EPYC), summing to 19 min.", "BoltzTraP2, band interpolation and Boltzmann transport (36 atoms, 10 bands, 382 irreducible k-points): 19 s on 4 vCPUs (AMD EPYC).", "Together these used 5.2 vCPU-hours."]}}